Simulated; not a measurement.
{"formula": "Cs2CeBr4Cl2", "space_group": "C2/m", "property": "refractive index and optical absorption", "method": {"name": "r²SCAN+rVV10 by independent particles, moved to HSE06's gap, without excitons, local fields, phonons or spin–orbit coupling", "program": "dft", "known_error": "In our tests on 54 crystals with direct gaps over 1.2 eV, it missed the refractive index measured below the gap by 3% on average, while Abbe numbers were about a quarter too high, and absorption near the edge was often only half the measured."}, "notes": ["r²SCAN+rVV10 misplaces the f levels of Ce, so the transitions from or to them are unreliable.", "The onsets share the error of HSE06's gap. In our three tests on gaps that end in an empty f level, HSE06 without spin–orbit coupling lay 0 to 1.1 eV above the measured optical gap.", "Coordinates of k are in the reciprocal axes of the conventional cell.", "The remaining notes are on the crystal's structure and ground state.", "The gap of a halide in r²SCAN+rVV10 is typically 25 to 35% too narrow, by our tests."], "caution": "Some of these results are doubtful; see the notes after them.", "values": {"refractive_index_at_long_wavelengths": 1.87, "electronic_permittivity": 3.51, "refractive_index_at_589_nm": 1.97, "refractive_index_at_589_nm_by_polarisation": {"at 43° from c": 1.91, "at 41° from a": 1.99, "along b": 2.02}, "birefringence_at_long_wavelengths": 0.074, "birefringence_at_589_nm": 0.117, "abbe_number": null, "onset_of_direct_absorption_at_1_per_μm_eV": 2.82, "onset_above_band_gap_eV": 0.22, "onset_of_direct_absorption_at_10_per_μm_eV": 3.0, "direct_absorption_at_589_nm_per_μm": 0, "efficiency_of_an_ideal_solar_cell_0.5_μm_thick_by_direct_absorption_percent": 6.4}, "structure": {"cell": {"a": 13.144, "b": 7.739, "c": 6.198, "beta": 91.71}, "sites": [["Cs", "4i", 0.3305, 0, 0.7395], ["Ce", "2a", 0, 0, 0], ["Br", "8j", 0.0882, 0.2574, 0.755], ["Cl", "4i", 0.1655, 0, 0.2447]], "relaxed_in": "r²SCAN+rVV10", "starting_structure": "a calculated one from the Alexandria database"}, "ground_state": {"method": "r²SCAN+rVV10", "program": "dft", "energy_above_hull_meV_per_atom": 5, "magnetic_order": "none"}, "notes_on_the_results": {"notes": ["Every transition is moved up by 1.20 eV, which makes the least direct gap 2.64 eV, as in HSE06. The band gap in HSE06 is 2.60 eV, and without phonons nothing is absorbed between the two.", "The transition across r²SCAN+rVV10's least direct gap, at a point near k = (0.83, 0, −0.3), is forbidden or nearly so: its Kane energy 2|p|²/m is under 0.01 eV. No transition at that point up to 3.0 eV higher has a mean Kane energy of 1 eV.", "Some polarisation reaches 1 per μm at 2.81 eV, and at 2.89 eV all of them do, a spread of 0.08 eV. The first polarisation lies along b and the last at 37° from a, 90° apart.", "Up to 10 eV, the mean ε₂, smoothed by 0.1 eV, has 5 peaks, of which the lowest in energy and the most prominent are 1.9 at 3.2 eV, 1.8 at 4.9 eV, 2.6 at 6.9 eV and 4.7 at 9.3 eV.", "The mean index rises by 0.1261 from 656 to 486 nm, for an Abbe number of 7.7, which doesn't count, since the crystal absorbs at or near those wavelengths.", "Sunlight (AM1.5G) offers 5.1 mA/cm² above the band gap of 2.60 eV, of which a film 500 nm thick on a mirror, with no reflection at its front, absorbs 3.1. With only the radiative loss of a perfect absorber with that gap, a film's efficiency would be 6.4%.", "Spin–orbit coupling, which is left out, narrows the band gap by 0.09 eV, and may move the onsets by as much."]}, "run_times": {"this_property": ["HSE06 single point with band energies (9 atoms, 50 k-points, bands at 5 k-points): 4.2 min on 16 vCPUs (Intel Xeon).", "r²SCAN+rVV10 single point with independent-particle optics (9 atoms, 50 k-points, 103 bands, k·p interpolation between the k-points): 82 s on 4 vCPUs (Intel Xeon).", "r²SCAN+rVV10 single point with independent-particle optics (9 atoms, 50 k-points, 1 k-point for the optics, 28 empty bands): 79 s on 4 vCPUs (Intel Xeon).", "Together these used 78 vCPU-minutes."]}}